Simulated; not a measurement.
{"formula": "Al2O3", "crystal": "Al2O3", "space_group": "R-3c", "property": "how much a point defect lowers the lattice thermal conductivity", "of": {"defect": "Bi on Al's site", "site": "12c (0, 0, 0.1482)", "charge": 2, "unpaired_electrons": 0, "guest's_distance_from_that_site_in_r²SCAN_Å": 0.09, "masses_amu": {"Bi": 209.0, "Al": 27.0}, "1e20_per_cm3_as_percent_of_the_atoms": 0.085}, "series": ["Defects on Al's site in Al2O3, at a charge of +2, as scatterers of heat", "Bi on Al's site in Al2O3, at each charge, as a scatterer of heat", "Bi on Al's site in different crystals, at a charge of +2, as a scatterer of heat"], "method": {"programs": "VASP 6.6.1 for the forces, phono3py 4.13 for three-phonon scattering and the Boltzmann equation, FourPhonon 1.3 for four-phonon scattering, and our own scripts for the sum over the three lowest branches, isotope scattering (by Tamura's formula), relaxations, force constants and T-matrix", "steps": ["The defect's spin and starting structure were taken from a separate search of ours in VASP, among several structures. By that search's energies in r²SCAN, set against HSE06's band edges, this is its stable charge for Fermi levels from 0 to 2.37 eV above the valence-band top, in a gap of 8.11 eV.", "It was relaxed in r²SCAN in supercells of 80 and 160 sites, and from r²SCAN's structure in HSE06 and in PBEsol in 80, each at that method's own lattice constants, in a uniform background charge. Its distances and stretching constants are given for the large supercell in r²SCAN, and for the small one in the other two.", "In each of those, force constants were calculated for the guest and its first neighbours, and for any far-moved or spin-bearing atoms and their neighbours, by moves of ±0.02 Å, with symmetry used for equivalent atoms. In r²SCAN's small supercell that was done for the nearest 11 atoms, out to about the second neighbours, and every method takes the outer ones' part from there. HSE06 and PBEsol take the change from the small supercell to the large one from r²SCAN. Further out, to about 8 Å, the change in the force constants comes from the defect's strain and the pure crystal's third-order constants.", "Each phonon's rate of scattering is the T-matrix's, which holds to all orders for one defect in an endless crystal (after Mingo and others, 2010). It's averaged over the defect's orientations, multiplied by the concentration, and added to the phonon's other rates. A rate that is given for a frequency is a weighted mean over the phonons within about 12% of it, each scaled to it as the fourth power (or within about 20% and as the square, for the pure crystal's). So near a sharp resonance it can be far from the rate at that very frequency. Mass and bonds interfere, so their separate parts don't add up to the whole. A resonance here is a frequency at which one scattering channel's phase shift rises through an odd multiple of π/2, where that channel scatters as strongly as it can. It may be sharp or very broad, and is counted only if the shift goes on by at least 0.1π before it falls back. The shifts are found with the crystal's spectrum smoothed over about 0.2% of its highest frequency, so a resonance that needs a sharper feature of that spectrum, such as a flat band's edge, isn't counted. In 200 tests on coarser grids of frequencies and wavevectors, 96% gave the same result within 3%. In the others the lowest resonance moved by up to 60%, or was found on only one grid.", "The pure crystal was relaxed in each method, at 0 K and with no thermal expansion. HSE06's was relaxed in r²SCAN with the hybrid's change in the forces and stress added, as found in a supercell of 80 atoms.", "Its harmonic force constants come from moving each atom by ±0.02 Å, in r²SCAN in a supercell of 160 atoms. HSE06's and PBEsol's are those, plus the method's own difference from r²SCAN in 80 atoms. Each supercell has one k-point, away from Γ, and a cutoff of 420 eV. The dipoles' long-range part has VASP's Born charges in PBEsol, and the electronic permittivity in r²SCAN from our DFT code. It's multiplied by 1.01 in HSE06 and 0.92 in PBEsol, as fitted to their distant force constants.", "Its third- and fourth-order constants were fitted to the forces in small, randomly shaken supercells, in r²SCAN and in PBEsol. HSE06 has no fit of its own. It takes r²SCAN's, with the third order multiplied by 0.99, the ratio of the two methods' cubic forces in one shaken supercell.", "The conductivity is the lattice's alone, with three-phonon, four-phonon and natural isotope scattering, and is a mean over directions unless one is named. Relaxation times were summed over a mesh of 2,535 wavevectors, except in the three lowest branches, which our own script summed over 6,000 distinct ones that crowd towards Γ. There the three- and four-phonon rates are interpolated, with the three-phonon ones near Γ calculated on meshes two and four times as fine. For longer waves than were calculated, both are taken to fall as the square of the frequency. What the full solution of the Boltzmann equation adds to the relaxation times' result was taken from a mesh of 441 wavevectors, and the tunnelling between branches was added."], "known_error": "This method missed our pass mark against measurements at 300 K. For 11 impurities that give few free carriers, r²SCAN's added thermal resistivity is typically off by a factor of 1.6, either way, where the mark was 1.5. The worst three are off by 2.5 to 3, and the conductivity itself typically by 22%. Of 21 pairs of their samples that differ clearly, 15 are in the right order. A twelfth impurity gave no result. No oxide is in that check. It's much worse for dopants that give free carriers. For five in Si, 3C-SiC and GaN, the measured added resistivity is typically four times r²SCAN's, and can be far more, probably because the carriers' own scattering is left out. So these values aren't those of a crystal with that many free carriers. The change in the force constants is cut off beyond the nearest atoms, in every method alike. Against r²SCAN's own forces for a frozen sound wave, on ten dopants, that put the bonds' part of the scattering off by about 10% in the middle of the acoustic band, and by a typical factor of 1.5 (2.7 at worst) at the lowest frequencies tested, either way. Against published calculations of 12 defects, r²SCAN's added resistivity is within 40% for nine. For three shallow dopants it's about two to four times smaller than theirs, which we haven't explained."}, "results": {"r²SCAN": {"mean_conductivity_at_300_K_without_free_carriers_W_per_m_K": {"pure": 38.8, "1e17 per cm³": 38.8, "1e18 per cm³": 38.4, "1e19 per cm³": 35.4, "1e20 per cm³": 24.7, "1e21 per cm³": 10.4}, "defects_per_cm3_that_lower_it_by": {"a tenth": 1.2e+19, "half": 2.2e+20}, "with_1e20_defects_per_cm3": {"fall_at_300_K_percent": 36, "added_thermal_resistivity_at_300_K_m_K_per_kW": 15, "conductivity_at_300_K_with_part_of_the_scattering_W_per_m_K": {"the change of mass alone": 27.3, "the change of the bonds alone": 33.0}, "other_conductivities_W_per_m_K": {"across c, at 300 K": {"pure": 38.9, "with_defects": 25.0}, "along c, at 300 K": {"pure": 38.7, "with_defects": 24.2}, "at 200 K": {"pure": 76.0, "with_defects": 37.0}, "at 400 K": {"pure": 26.5, "with_defects": 19.1}, "at 600 K": {"pure": 16.7, "with_defects": 13.5}, "with boundaries that limit free paths to 20 nm, at 300 K": {"pure": 13.3, "with_defects": 10.4}, "with boundaries that limit free paths to 100 nm, at 300 K": {"pure": 22.5, "with_defects": 15.2}, "with boundaries that limit free paths to 1000 nm, at 300 K": {"pure": 32.2, "with_defects": 19.8}}, "below_which_half_of_the_heat_is_carried_by_relaxation_times_at_300_K": {"frequency_THz": {"pure": 5.1}, "free_path_nm": {"pure": 53}}, "mean_scattering_rates_of_phonons_at_300_K_per_ns": {"2 THz": {"by_the_defects": 6.6, "by_their_mass_alone": 6.3, "by_their_bonds_alone": 0.42, "in_the_pure_crystal": 33}, "3 THz": {"by_the_defects": 140, "by_their_mass_alone": 130, "by_their_bonds_alone": 2.3, "in_the_pure_crystal": 75}, "4 THz": {"by_the_defects": 510, "by_their_mass_alone": 520, "by_their_bonds_alone": 8.1, "in_the_pure_crystal": 130}, "6 THz": {"by_the_defects": 120, "by_their_mass_alone": 78, "by_their_bonds_alone": 63, "in_the_pure_crystal": 260}, "8 THz": {"by_the_defects": 140, "by_their_mass_alone": 69, "by_their_bonds_alone": 130, "in_the_pure_crystal": 360}, "12 THz": {"by_the_defects": 180, "by_their_mass_alone": 43, "by_their_bonds_alone": 170, "in_the_pure_crystal": 350}}}, "lowest_resonance": {"frequency_THz": 3.5}, "the_guest's_neighbours": [{"to": "3 O", "distance_Å": 2.02, "stretching_constant_eV_per_Å2": 17.9}, {"to": "3 O", "distance_Å": 2.12, "stretching_constant_eV_per_Å2": 9.8}], "Al's_neighbours_in_the_pure_crystal": [{"to": "3 O", "distance_Å": 1.85, "stretching_constant_eV_per_Å2": 6.7}, {"to": "3 O", "distance_Å": 1.97, "stretching_constant_eV_per_Å2": 1.5}], "principal_stiffnesses_against_moving_that_atom_alone_eV_per_Å2": {"Bi": [35.8, 44.4, 44.4], "Al in the pure crystal": [20.3, 23.0, 23.0]}}, "HSE06": {"mean_conductivity_at_300_K_without_free_carriers_W_per_m_K": {"pure": 36.7, "1e17 per cm³": 36.6, "1e18 per cm³": 36.3, "1e19 per cm³": 33.6, "1e20 per cm³": 23.7, "1e21 per cm³": 10.1}, "defects_per_cm3_that_lower_it_by": {"a tenth": 1.2e+19, "half": 2.3e+20}, "with_1e20_defects_per_cm3": {"fall_at_300_K_percent": 35, "added_thermal_resistivity_at_300_K_m_K_per_kW": 15, "conductivity_at_300_K_with_part_of_the_scattering_W_per_m_K": {"the change of mass alone": 26.1, "the change of the bonds alone": 31.5}, "other_conductivities_W_per_m_K": {"across c, at 300 K": {"pure": 36.7, "with_defects": 23.9}, "along c, at 300 K": {"pure": 36.6, "with_defects": 23.2}, "at 200 K": {"pure": 71.3, "with_defects": 35.4}, "at 400 K": {"pure": 25.2, "with_defects": 18.3}, "at 600 K": {"pure": 15.9, "with_defects": 12.9}, "with boundaries that limit free paths to 20 nm, at 300 K": {"pure": 12.9, "with_defects": 10.1}, "with boundaries that limit free paths to 100 nm, at 300 K": {"pure": 21.5, "with_defects": 14.6}, "with boundaries that limit free paths to 1000 nm, at 300 K": {"pure": 30.5, "with_defects": 19.0}}, "below_which_half_of_the_heat_is_carried_by_relaxation_times_at_300_K": {"frequency_THz": {"pure": 5.1}, "free_path_nm": {"pure": 51}}, "mean_scattering_rates_of_phonons_at_300_K_per_ns": {"2 THz": {"by_the_defects": 6.8, "by_their_mass_alone": 6.6, "by_their_bonds_alone": 0.44, "in_the_pure_crystal": 35}, "3 THz": {"by_the_defects": 140, "by_their_mass_alone": 150, "by_their_bonds_alone": 2.4, "in_the_pure_crystal": 80}, "4 THz": {"by_the_defects": 500, "by_their_mass_alone": 480, "by_their_bonds_alone": 8.5, "in_the_pure_crystal": 140}, "6 THz": {"by_the_defects": 120, "by_their_mass_alone": 75, "by_their_bonds_alone": 65, "in_the_pure_crystal": 280}, "8 THz": {"by_the_defects": 140, "by_their_mass_alone": 67, "by_their_bonds_alone": 130, "in_the_pure_crystal": 380}, "12 THz": {"by_the_defects": 180, "by_their_mass_alone": 42, "by_their_bonds_alone": 170, "in_the_pure_crystal": 380}}}, "lowest_resonance": {"frequency_THz": 3.6}, "the_guest's_neighbours": [{"to": "3 O", "distance_Å": 2.0, "stretching_constant_eV_per_Å2": 18.5}, {"to": "3 O", "distance_Å": 2.1, "stretching_constant_eV_per_Å2": 10.2}], "Al's_neighbours_in_the_pure_crystal": [{"to": "3 O", "distance_Å": 1.85, "stretching_constant_eV_per_Å2": 6.4}, {"to": "3 O", "distance_Å": 1.97, "stretching_constant_eV_per_Å2": 1.4}], "principal_stiffnesses_against_moving_that_atom_alone_eV_per_Å2": {"Bi": [37.3, 45.7, 45.7], "Al in the pure crystal": [19.9, 22.7, 22.7]}}, "PBEsol": {"mean_conductivity_at_300_K_without_free_carriers_W_per_m_K": {"pure": 35.9, "1e17 per cm³": 35.9, "1e18 per cm³": 35.5, "1e19 per cm³": 32.8, "1e20 per cm³": 23.2, "1e21 per cm³": 9.85}, "defects_per_cm3_that_lower_it_by": {"a tenth": 1.2e+19, "half": 2.3e+20}, "with_1e20_defects_per_cm3": {"fall_at_300_K_percent": 35, "added_thermal_resistivity_at_300_K_m_K_per_kW": 15, "conductivity_at_300_K_with_part_of_the_scattering_W_per_m_K": {"the change of mass alone": 25.4, "the change of the bonds alone": 30.7}, "other_conductivities_W_per_m_K": {"across c, at 300 K": {"pure": 36.1, "with_defects": 23.5}, "along c, at 300 K": {"pure": 35.5, "with_defects": 22.5}, "at 200 K": {"pure": 69.5, "with_defects": 34.7}, "at 400 K": {"pure": 24.7, "with_defects": 17.9}, "at 600 K": {"pure": 15.6, "with_defects": 12.6}, "with boundaries that limit free paths to 20 nm, at 300 K": {"pure": 12.7, "with_defects": 10.0}, "with boundaries that limit free paths to 100 nm, at 300 K": {"pure": 21.2, "with_defects": 14.5}, "with boundaries that limit free paths to 1000 nm, at 300 K": {"pure": 29.9, "with_defects": 18.7}}, "below_which_half_of_the_heat_is_carried_by_relaxation_times_at_300_K": {"frequency_THz": {"pure": 5.0}, "free_path_nm": {"pure": 49}}, "mean_scattering_rates_of_phonons_at_300_K_per_ns": {"2 THz": {"by_the_defects": 8.1, "by_their_mass_alone": 7.5, "by_their_bonds_alone": 0.42, "in_the_pure_crystal": 36}, "3 THz": {"by_the_defects": 230, "by_their_mass_alone": 190, "by_their_bonds_alone": 2.3, "in_the_pure_crystal": 81}, "4 THz": {"by_the_defects": 390, "by_their_mass_alone": 400, "by_their_bonds_alone": 8.4, "in_the_pure_crystal": 140}, "6 THz": {"by_the_defects": 110, "by_their_mass_alone": 69, "by_their_bonds_alone": 82, "in_the_pure_crystal": 280}, "8 THz": {"by_the_defects": 130, "by_their_mass_alone": 65, "by_their_bonds_alone": 130, "in_the_pure_crystal": 360}, "12 THz": {"by_the_defects": 180, "by_their_mass_alone": 39, "by_their_bonds_alone": 160, "in_the_pure_crystal": 380}}}, "lowest_resonance": {"frequency_THz": 3.3}, "the_guest's_neighbours": [{"to": "3 O", "distance_Å": 2.03, "stretching_constant_eV_per_Å2": 16.9}, {"to": "3 O", "distance_Å": 2.13, "stretching_constant_eV_per_Å2": 8.9}], "Al's_neighbours_in_the_pure_crystal": [{"to": "3 O", "distance_Å": 1.86, "stretching_constant_eV_per_Å2": 6.4}, {"to": "3 O", "distance_Å": 1.97, "stretching_constant_eV_per_Å2": 1.6}], "principal_stiffnesses_against_moving_that_atom_alone_eV_per_Å2": {"Bi": [32.8, 41.4, 41.4], "Al in the pure crystal": [19.0, 21.7, 21.7]}}}, "agreement": "At 300 K, 1e20 of these defects per cm³ lower the mean conductivity by 36% in r²SCAN, 35% in HSE06 and 35% in PBEsol. So the methods agree closely on the added resistivity, whose largest value is 1.03 times the smallest. Beside that of the Al that it replaces, the guest's mean stiffness is 88% higher in r²SCAN, 97% higher in HSE06 and 85% higher in PBEsol. In every method the change of mass alone scatters more than that of the bonds. The lowest resonance is at 3.5 THz in r²SCAN, 3.6 THz in HSE06 and 3.3 THz in PBEsol.", "structure": {"host": {"cell_in_Å": {"r²SCAN": {"a": 4.754, "c": 12.98}, "HSE06": {"a": 4.751, "c": 12.973}, "PBEsol": {"a": 4.773, "c": 13.008}}, "sites_in_r²SCAN": [["Al", "12c", 0.0, 0.0, 0.1482], ["O", "18e", 0.3063, 0.0, 0.25]], "starting_structure": "a measured one from the Crystallography Open Database"}, "the_guest's_place_in_r²SCAN_as_fractions_of_the_cell": [0.0, 0.0, 0.141], "nearby_atoms_in_r²SCAN_in_Å_from_the_guest_with_x_along_a_and_y_in_the_plane_of_a_and_b": [["Bi", 0.0, 0.0, 0.0], ["O", 1.01, 1.56, -0.79], ["O", -1.86, 0.09, -0.79], ["O", 0.85, -1.65, -0.79], ["O", 1.52, 0.06, 1.48], ["O", -0.81, 1.29, 1.48], ["O", -0.71, -1.35, 1.48], ["Al", 0.0, 0.0, 2.88], ["Al", -2.51, 1.43, 0.59], ["Al", 0.01, -2.89, 0.59], ["Al", 2.5, 1.46, 0.59]]}, "notes": {"on all the methods": ["These values are for this defect alone, spread at random, with no clusters or precipitates. The higher concentrations may be far more than the crystal can dissolve.", "A charged defect comes with free carriers or with other defects that balance its charge, and their own scattering is left out, as is any heat that carriers conduct. For a shallow dopant, the free carriers can scatter more than the dopant does.", "The charge's pull on the ions is included only within the supercell. In 16 tests in r²SCAN, carrying it on to 11 Å by Coulomb's law typically raised the added resistivity by about 10% (from −4 to +21%), so it's probably a little low here, unless other charges screen that pull. The rates at the lowest frequencies typically rose by half, and at most nearly threefold, while some others fell. In 56 more tests it moved the lowest resonance by over 10% in about a tenth, and at most by a factor of two.", "Spin–orbit coupling is left out.", "In r²SCAN, the added resistivity at 1e20 per cm³ changes by 0.33% without the finest mesh of wavevectors, by relaxation times, and by 1% if the second neighbours' own force constants come from the strain alone.", "One of the pure crystal's shear moduli can be found from its long waves in two ways, which elasticity requires to agree. As speeds of sound, they differ by 7% in r²SCAN, probably from errors in the supercell's most distant force constants. ", "The pure crystal's own force constants and scattering rates were calculated once beforehand, in 304 core-hours, which the runs below leave out.", "VASP prints its BRMIX warning once in a charged cell's first, rough run, since that starts from neutral atoms' density. That one is harmless."]}, "run_times": ["r²SCAN relaxation in VASP, 2 runs (80 to 160 atoms): 315 to 1,413 s each on 16 vCPUs (AMD EPYC).", "r²SCAN force constants in VASP, 3 runs (80 to 160 atoms): 1,061 to 2,907 s each on 16 vCPUs (AMD EPYC, Intel Xeon).", "the change in the force constants, and the supercell's stability, 4 runs: 1 to 2 s each on 4 vCPUs (AMD EPYC).", "the T-matrix, and the Boltzmann equation in phono3py, 3 runs: 201 to 254 s each on 16 vCPUs (AMD EPYC, Intel Xeon).", "the scattering's phase shifts, for any resonances, 3 runs: 80 to 83 s each on 16 vCPUs (AMD EPYC, Intel Xeon).", "HSE06 relaxation in VASP (80 atoms): 938 s on 16 vCPUs (AMD EPYC).", "HSE06 force constants in VASP (80 atoms): 3,417 s on 16 vCPUs (AMD EPYC).", "PBEsol relaxation in VASP (80 atoms): 82 s on 16 vCPUs (AMD EPYC).", "PBEsol force constants in VASP (80 atoms): 417 s on 16 vCPUs (AMD EPYC)."]}